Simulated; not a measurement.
{"formula": "Ti10Ge7", "space_group": "P-31m", "property": "magnetic moments under pressure", "method": {"name": "r²SCAN, from cells of slightly less and more volume with the shape and atoms relaxed, at 0 K", "program": "dft", "known_error": "In our tests of r²SCAN on three strongly magnetic metals, the net moment's fall with pressure was within 12% of the measured one in two of them, but three times too small in YFe₂, and in 29 crystals whose d ln m/d ln V was 1 or more, another meta-GGA found no magnetic order in half, and typically differed by a factor of two in the rest."}, "caution": "The crystal's structure or ground state is in some doubt; see the notes after the results.", "structure": {"cell": {"a": 7.674, "c": 5.312}, "sites": [["Ti", "2c", "1/3", "2/3", 0], ["Ti", "2d", "1/3", "2/3", 0.5], ["Ti", "6k", 0.266, 0, 0.2621], ["Ge", "1a", 0, 0, 0], ["Ge", "6k", 0.3886, 0, 0.7525]], "relaxed_in": "r²SCAN", "starting_structure": "a guess, made by putting other elements into another crystal's structure, and relaxing or resizing it with learned potentials"}, "values": {"log_moment_slope_with_log_volume": 4.2, "hydrostatic_bulk_modulus_GPa": 138}, "ground_state": {"method": "r²SCAN", "program": "dft", "energy_above_hull_meV_per_atom": 5, "magnetic_order": "antiferromagnetic", "kind_of_order_is_decided_in_this_method": false}, "notes_on_the_results": {"notes": ["With 2% less and more volume (steps of 0.02 in ln V), and the shape and atoms relaxed, in the same magnetic order, the pressure changes by +2.89 and −2.65 GPa, which is a bulk modulus of 138 GPa. Each 1% of volume changes a by 0.31% and c by 0.38%.", "The integral of the spin density's size, which is 0.08 μB per atom, changes by −8.39% when squeezed and by +8.41% when stretched, so d ln m/d ln V is 4.20.", "The remaining notes are on the crystal's structure and ground state.", "The magnetic order is undecided, since the lowest states are too close to rank with confidence. Only some starts reach its moments, and DFT often gives such a metal moments that the real one lacks, so this one's may not be real."]}, "run_times": {"this_property": ["r²SCAN relaxation in a fixed cell, 5 runs (34 atoms, 245 k-points, spin-polarised): from 3.0 min (1 step) to 7.7 min (4 steps) on 16 vCPUs (AMD EPYC), summing to 31 min."]}}